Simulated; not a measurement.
{"formula": "PtSO4", "space_group": "C2/c", "property": "refractive index and optical absorption", "method": {"name": "r²SCAN by independent particles, moved to HSE06's gap, without excitons, local fields, phonons or spin–orbit coupling", "program": "dft", "known_error": "In our tests on 54 crystals with direct gaps over 1.2 eV, it missed the refractive index measured below the gap by 3% on average, while Abbe numbers were about a quarter too high, and absorption near the edge was often only half the measured."}, "notes": ["If p, d or f levels of Pt form a band edge, spin–orbit coupling mixes them, which can brighten a weak or forbidden transition, though not one that parity forbids, and can shrink the spread between polarisations.", "If this gap lies between the filled and the empty d levels of Pt, excitations within that shell can absorb light far below it.", "The onsets share the error of HSE06's gap. We have no test on such crystals, and in our tests on nine compounds of Pd, Pt or Ir without moments, none an oxide, fluoride or chloride, HSE06 missed the measured gap by 0.3 eV on average, either way.", "Coordinates of k are in the reciprocal axes of the conventional cell.", "The remaining notes are on the crystal's structure and ground state.", "In our tests on compounds of Rh, Ir, Pd, Pt or Au with oxygen or a halogen, the gap in r²SCAN was typically 30 to 50% narrower than HSE06's, which may itself be too wide.", "With spin–orbit coupling a gap in r²SCAN is usually too narrow, so it needn't be nearer the real one than the gap without."], "caution": "Some of these results are doubtful; see the notes after them.", "values": {"refractive_index_at_long_wavelengths": 1.86, "electronic_permittivity": 3.44, "refractive_index_at_589_nm": 1.9, "refractive_index_at_589_nm_by_polarisation": {"at 44° from a": 1.83, "along b": 1.91, "at 26° from c": 1.95}, "birefringence_at_long_wavelengths": 0.102, "birefringence_at_589_nm": 0.117, "abbe_number": 26, "onset_of_direct_absorption_at_1_per_μm_eV": 3.84, "onset_above_band_gap_eV": 0.18, "onset_of_direct_absorption_at_10_per_μm_eV": 4.11, "direct_absorption_at_589_nm_per_μm": 0, "efficiency_of_an_ideal_solar_cell_0.5_μm_thick_by_direct_absorption_percent": 0.3}, "structure": {"cell": {"a": 6.806, "b": 7.09, "c": 7.468, "beta": 107.97}, "sites": [["Pt", "4c", 0.25, 0.25, 0], ["S", "4e", 0, 0.073, 0.25], ["O", "8f", 0.0041, 0.1915, 0.0873], ["O", "8f", 0.1921, 0.0419, 0.8054]], "relaxed_in": "r²SCAN", "starting_structure": "a calculated one, made by putting other elements into a structure from the Materials Project or the Crystallography Open Database and relaxing it with the learned potential PET-OMat"}, "ground_state": {"method": "r²SCAN", "program": "dft", "energy_above_hull_meV_per_atom": 25, "magnetic_order": "none"}, "notes_on_the_results": {"notes": ["Every transition is moved up by 1.42 eV, which makes the least direct gap 3.66 eV, as in HSE06. That is also its band gap.", "The transition across r²SCAN's least direct gap, at the zone-boundary point k = (0, 1, 0), is forbidden or nearly so: its Kane energy 2|p|²/m is under 0.01 eV. The first transition at that point whose mean Kane energy is 1 eV or more lies 2.71 eV higher.", "Some polarisation reaches 1 per μm at 3.79 eV, and at 4.04 eV all of them do, a spread of 0.25 eV. The first polarisation lies along c and the last nearly perpendicular to the bc plane, 84° apart.", "Up to 11 eV, the mean ε₂, smoothed by 0.1 eV, has 5 peaks, of which the lowest in energy and the most prominent are 2.3 at 4.5 eV, 4.3 at 7.0 eV, 3.1 at 8.4 eV and 3.1 at 10.4 eV.", "Spin–orbit coupling, which is left out, narrows the least direct gap by 0.10 eV, and may move the onsets by as much.", "The remaining notes are on the crystal's structure and ground state.", "The crystal lies 25 meV per atom above another structure of this formula, one from OQMD in space group P4_2/m."]}, "run_times": {"this_property": ["HSE06 single point with band energies (12 atoms, 60 k-points, bands at 3 k-points): 24 s on 16 vCPUs (AMD EPYC).", "r²SCAN single point with independent-particle optics, 2 runs (12 atoms, 96 k-points): 14 s (1 k-point for the optics, 28 empty bands) and 4.4 min (47 empty bands, k·p interpolation between the k-points) on 4 vCPUs (AMD EPYC).", "Together these used 25 vCPU-minutes."]}}